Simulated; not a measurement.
{"material": "amorphous SiO₂/largely crystalline HfO₂ with an oxide layer of 50% Po and 50% Y, at 3.6×10¹⁴ cations/cm²", "family": "thinner and thicker dipole layers between amorphous silica and largely crystalline hafnia", "design": {"dopant": "Y", "codopant": "Po", "share": 50, "cations": 4}, "added_cations_1e14_per_cm2": {"Po": 1.81, "Y": 1.81}, "method": "Learned potentials made this structure. NEP89 quenched the two films, and PET-MAD relaxed them, and then, with every mass set to 25 u, melted the middle of the stack at 5000 K, held it at 3200 K for 4.5 ps, cooled it to 1400 K in 9 ps and then to 100 K, and relaxed it. r²SCAN at 500 eV (PAW, Γ point, dipole correction) then relaxed it for up to 12 steps, towards 0.12 eV/Å. Atoms tagged 0 stayed where the potentials put them, and those tagged 2 moved as one body. The undoped stacks' and crystalline oxides' values were calculated beforehand in the DFT code, with the same PAW files. A threshold shift is the vacuum step of a blank, which is the same stack with a layer of HfO₂, less this stack's. The blank's layer has as many cations as this one. What HSE06 adds to the blank is taken from a blank with eight. No cell was tested for whether bonds still join the silica to the hafnia.", "check_against_measurements": "At this dose the method failed its check. With La, Al and Y, mean shifts from the blank were 0.165 V off, where predicting no shift gives 0.166, though the three came out in the measured order. From the stack with no layer, which wasn't the check's zero, they were 0.05 V off. The measured values were interpolated or scaled from other doses, and the other elements and quantities are unchecked at this one. No measured shift was compared for Po. Measured with Y alone, in other stacks: −0.14 V for 0.1 nm of its oxide, and −0.22 V for 0.7 nm (Zheng et al., IEEE Transactions on Electron Devices, 2022).", "limits": "There is no silicon channel, gate metal or fixed charge, and the layer was put at the interface by hand. The potentials have no explicit long-range electrostatics. PET-MAD's energies favour large dipoles more than r²SCAN's do, so it probably exaggerates differences between layers. The slab's free faces can set its gap. The melt's height is fixed by an assumed volume for each oxide, which the added thickness mostly repeats.", "note": "This is one small glass. Its step scatters from glass to glass by 0.6 to 1.2 V, depending on the layer, so only the mean of many is a prediction. A state's shares are as the DFT code divides it among the atoms, and another division would give other shares.", "zero_of_the_shifts": "The blank only adds HfO₂ to HfO₂, which should shift nothing, yet its vacuum step lies 0.21 ± 0.05 V from that of the stack with no layer, for an unknown cause. So the zero of these shifts is unsure by about that much, and those from the blank were mostly more negative than the measured ones.", "threshold_shift_of_all_cells_V": {"mean": -0.517, "standard_error": 0.073, "cells": 127, "mean_from_the_stack_with_no_layer": -0.297}, "r2SCAN": {"vacuum_step_hafnia_less_silica_eV": -0.349, "slab_gap_eV": 2.763, "highest_filled_state_shares": {"O": 0.95, "Si": 0.0, "Hf": 0.04, "Y": 0.0, "Po": 0.0}, "lowest_empty_state_shares": {"O": 0.46, "Si": 0.02, "Hf": 0.01, "Y": 0.02, "Po": 0.49}, "threshold_shift_V": -0.571, "largest_force_left_eV_per_angstrom": 0.039, "dopants": {"Po": {"effective_coordination_number": 3.71, "oxygen_bond_angstrom": 2.073, "share_of_its_oxygens_on_Si": 0.57, "share_of_its_oxygens_on_Hf": 0.43}, "Y": {"effective_coordination_number": 6.43, "oxygen_bond_angstrom": 2.365, "share_of_its_oxygens_on_Si": 0.5, "share_of_its_oxygens_on_Hf": 0.5}}, "Si_O_Si_bridges": 42, "oxygens_on_one_Si": 12, "O_O_bonds": 0}, "structure_from_the_learned_potentials": {"cell_angstrom": [10.5, 10.5, 28.0], "elements": "O Si O Si O O O O O O Si O Si O O O O Si O Si O O O Si O O Si O O O O Si Si Si O O Si O Si O O O O O O O Si Si Si O Si O Si Si O Si O O O O Si O Si Si O O O O O O Si O O Hf O O Hf Hf Hf Hf O Hf O O Hf O Hf Hf Hf Hf O Hf O O O Hf O O Hf Hf O O O O O O O O O O O Hf Hf O O O O O Hf O Hf Hf O Hf Hf O O O Hf O O O O O O O Hf O O O O O O O O O Y O Po O Y O O O Po", "tags": "01110011101001001010010001100110000011100011000111010000011110111111101121121222211212222111122112211222212212121121222121121112222112111112121111111111111", "positions_angstrom": [[3.092, 1.121, 7.601], [0.871, 7.896, 11.84], [5.499, 6.008, 9.459], [5.952, 0.085, 10.336], [2.183, 6.984, 5.81], [3.866, 6.94, 7.85], [1.843, 2.222, 9.582], [0.278, 7.12, 10.54], [2.555, 0.82, 11.666], [9.058, 6.115, 8.519], [2.823, 10.035, 10.684], [5.565, 9.463, 7.442], [1.804, 0.98, 8.566], [0.175, 4.662, 9.845], [3.583, 2.873, 5.787], [0.832, 9.074, 6.448], [10.118, 8.9, 12.177], [8.568, 6.41, 7.008], [1.874, 10.099, 9.391], [7.041, 9.083, 8.004], [3.903, 4.361, 8.084], [5.384, 5.025, 11.842], [1.005, 6.893, 8.121], [4.42, 4.039, 6.57], [9.868, 6.897, 6.119], [7.538, 6.482, 11.184], [5.838, 0.918, 13.505], [9.535, 0.22, 5.44], [8.294, 2.97, 8.069], [0.803, 2.943, 11.804], [4.373, 10.128, 10.156], [8.001, 0.454, 5.973], [0.483, 0.132, 6.175], [3.167, 1.306, 5.996], [6.786, 10.088, 5.235], [8.024, 4.979, 6.386], [3.742, 4.862, 11.716], [6.646, 1.454, 9.748], [10.085, 3.701, 11.036], [7.524, 7.674, 7.25], [7.779, 2.079, 5.794], [0.487, 0.898, 7.622], [6.838, 9.34, 9.652], [7.028, 4.04, 10.112], [7.997, 10.326, 7.502], [5.934, 3.531, 6.776], [3.774, 6.914, 6.206], [7.734, 2.7, 9.589], [2.153, 2.33, 11.174], [2.308, 8.704, 11.468], [7.532, 3.424, 6.718], [5.872, 7.53, 13.258], [3.947, 5.738, 8.957], [5.308, 9.598, 5.845], [4.627, 8.132, 5.494], [0.841, 7.464, 6.597], [4.285, 0.281, 5.428], [5.353, 10.122, 14.435], [7.341, 1.306, 13.826], [1.228, 7.013, 13.105], [0.398, 3.064, 15.245], [4.343, 5.45, 5.742], [0.02, 6.186, 9.257], [6.455, 5.45, 10.643], [9.09, 2.535, 10.47], [3.373, 5.407, 13.161], [3.4, 3.297, 11.475], [3.138, 5.643, 10.369], [10.029, 1.73, 15.072], [1.712, 0.873, 5.363], [8.844, 4.957, 13.648], [5.932, 0.25, 11.975], [3.778, 3.079, 20.758], [3.475, 8.042, 17.012], [2.06, 9.148, 16.298], [8.979, 8.326, 22.713], [0.172, 6.742, 18.024], [10.276, 3.074, 22.341], [2.364, 8.327, 21.24], [5.028, 3.075, 22.343], [6.499, 10.075, 20.951], [8.367, 0.738, 15.392], [4.77, 3.226, 17.243], [9.028, 6.574, 20.755], [9.114, 10.142, 18.604], [8.978, 1.328, 22.713], [10.275, 6.574, 22.341], [10.277, 10.074, 22.342], [7.612, 1.325, 21.237], [3.582, 2.566, 15.497], [0.234, 8.849, 18.523], [3.634, 4.882, 17.721], [10.112, 4.42, 14.612], [9.028, 10.074, 20.756], [3.73, 8.328, 22.716], [6.508, 2.566, 18.244], [10.385, 1.034, 18.056], [3.729, 4.831, 22.717], [2.363, 4.828, 21.241], [6.797, 6.558, 18.211], [6.875, 6.624, 16.136], [0.92, 4.825, 22.763], [3.729, 1.328, 22.716], [8.979, 4.826, 22.714], [1.25, 6.577, 20.952], [8.319, 9.173, 14.362], [9.029, 3.075, 20.755], [6.172, 8.324, 22.761], [7.383, 1.914, 16.614], [6.501, 3.074, 20.952], [10.304, 4.936, 18.748], [5.027, 10.074, 22.342], [1.733, 10.483, 17.818], [6.888, 8.462, 19.171], [6.171, 1.324, 22.764], [8.51, 9.644, 16.75], [1.25, 3.075, 20.954], [1.25, 10.077, 20.953], [7.614, 4.825, 21.238], [7.848, 1.219, 19.161], [2.362, 1.326, 21.242], [8.582, 7.697, 15.813], [8.703, 7.167, 17.844], [7.612, 8.325, 21.238], [5.133, 9.742, 19.047], [10.399, 6.855, 16.019], [4.753, 6.464, 18.001], [3.778, 10.076, 20.758], [5.026, 6.574, 22.341], [6.499, 6.574, 20.951], [3.779, 6.578, 20.757], [2.315, 4.361, 19.074], [3.89, 7.311, 15.059], [0.921, 8.325, 22.765], [5.278, 1.11, 18.784], [2.094, 1.487, 19.168], [0.672, 3.134, 18.759], [3.641, 4.703, 15.661], [8.785, 6.668, 13.793], [0.921, 1.324, 22.765], [2.168, 6.346, 17.206], [6.171, 4.824, 22.763], [2.732, 1.178, 16.494], [0.796, 3.405, 16.782], [4.789, 2.076, 13.949], [5.126, 9.101, 17.198], [1.752, 5.803, 14.768], [7.386, 4.508, 14.071], [8.149, 8.212, 12.455], [9.328, 4.581, 12.155], [5.515, 5.548, 14.334], [1.857, 3.15, 14.521], [6.991, 4.649, 18.838], [3.035, 9.035, 18.776], [4.243, 8.646, 13.577]]}, "structure_after_r2SCAN": {"cell_angstrom": [10.5, 10.5, 28.0], "elements": "O Si O Si O O O O O O Si O Si O O O O Si O Si O O O Si O O Si O O O O Si Si Si O O Si O Si O O O O O O O Si Si Si O Si O Si Si O Si O O O O Si O Si Si O O O O O O Si O O Hf O O Hf Hf Hf Hf O Hf O O Hf O Hf Hf Hf Hf O Hf O O O Hf O O Hf Hf O O O O O O O O O O O Hf Hf O O O O O Hf O Hf Hf O Hf Hf O O O Hf O O O O O O O Hf O O O O O O O O O Y O Po O Y O O O Po", "tags": "01110011101001001010010001100110000011100011000111010000011110111111101121121222211212222111122112211222212212121121222121121112222112111112121111111111111", "positions_angstrom": [[3.092, 1.121, 7.601], [0.958, 7.84, 11.835], [5.517, 5.981, 9.423], [5.98, 0.038, 10.313], [2.183, 6.984, 5.81], [3.866, 6.94, 7.85], [1.867, 2.216, 9.577], [0.35, 7.0, 10.57], [2.582, 0.791, 11.645], [9.058, 6.115, 8.519], [2.849, 10.019, 10.648], [5.565, 9.463, 7.442], [1.804, 0.98, 8.566], [0.2, 4.588, 9.741], [3.583, 2.873, 5.787], [0.832, 9.074, 6.448], [10.192, 8.827, 12.135], [8.568, 6.41, 7.008], [1.88, 10.093, 9.371], [7.041, 9.083, 8.004], [3.903, 4.361, 8.084], [5.455, 4.969, 11.787], [1.005, 6.893, 8.121], [4.42, 4.039, 6.57], [9.868, 6.897, 6.119], [7.601, 6.452, 11.09], [5.884, 0.718, 13.469], [9.535, 0.22, 5.44], [8.294, 2.97, 8.069], [0.842, 2.922, 11.774], [4.393, 10.14, 10.111], [8.001, 0.454, 5.973], [0.483, 0.132, 6.175], [3.167, 1.306, 5.996], [6.786, 10.088, 5.235], [8.024, 4.979, 6.386], [3.818, 4.826, 11.694], [6.67, 1.412, 9.741], [10.134, 3.642, 10.956], [7.524, 7.674, 7.25], [7.779, 2.079, 5.794], [0.487, 0.898, 7.622], [6.859, 9.293, 9.637], [7.061, 3.999, 10.073], [7.997, 10.326, 7.502], [5.934, 3.531, 6.776], [3.774, 6.914, 6.206], [7.759, 2.655, 9.581], [2.2, 2.307, 11.168], [2.372, 8.665, 11.4], [7.532, 3.424, 6.718], [5.993, 7.415, 13.183], [3.947, 5.738, 8.957], [5.308, 9.598, 5.845], [4.627, 8.132, 5.494], [0.841, 7.464, 6.597], [4.285, 0.281, 5.428], [5.266, 9.948, 14.334], [7.395, 1.049, 13.809], [1.395, 7.026, 13.121], [0.525, 2.94, 15.135], [4.343, 5.45, 5.742], [0.034, 6.144, 9.246], [6.503, 5.419, 10.588], [9.131, 2.462, 10.43], [3.478, 5.4, 13.126], [3.452, 3.266, 11.452], [3.172, 5.629, 10.377], [10.188, 1.594, 14.876], [1.712, 0.873, 5.363], [8.961, 4.847, 13.568], [6.013, 0.074, 11.937], [4.111, 2.91, 20.651], [3.751, 7.91, 16.975], [2.402, 9.064, 16.205], [9.312, 8.157, 22.606], [0.44, 6.593, 17.98], [10.609, 2.906, 22.234], [2.697, 8.158, 21.133], [5.361, 2.906, 22.235], [6.832, 9.906, 20.844], [8.565, 0.564, 15.294], [5.052, 3.095, 17.106], [9.361, 6.405, 20.648], [9.368, 9.979, 18.516], [9.312, 1.159, 22.606], [10.608, 6.405, 22.234], [10.61, 9.905, 22.235], [7.946, 1.156, 21.13], [3.74, 2.454, 15.413], [0.5, 8.688, 18.438], [3.914, 4.735, 17.635], [10.23, 4.295, 14.494], [9.361, 9.905, 20.648], [4.063, 8.159, 22.609], [6.764, 2.419, 18.148], [10.639, 0.859, 17.966], [4.062, 4.663, 22.61], [2.696, 4.659, 21.134], [7.071, 6.393, 18.149], [7.113, 6.472, 16.058], [1.253, 4.656, 22.656], [4.062, 1.159, 22.608], [9.312, 4.658, 22.606], [1.584, 6.408, 20.845], [8.403, 9.01, 14.298], [9.362, 2.906, 20.647], [6.505, 8.155, 22.654], [7.643, 1.76, 16.525], [6.834, 2.906, 20.845], [10.641, 4.8, 18.734], [5.36, 9.905, 22.235], [1.977, 10.324, 17.763], [7.218, 8.311, 19.063], [6.504, 1.156, 22.656], [8.8, 9.481, 16.646], [1.583, 2.906, 20.846], [1.583, 9.908, 20.846], [7.947, 4.656, 21.13], [8.103, 1.043, 19.049], [2.696, 1.158, 21.134], [8.82, 7.541, 15.744], [8.97, 6.958, 17.746], [7.946, 8.157, 21.131], [5.452, 9.606, 18.962], [10.656, 6.725, 15.936], [5.042, 6.308, 17.894], [4.111, 9.907, 20.65], [5.36, 6.405, 22.234], [6.832, 6.406, 20.843], [4.112, 6.409, 20.65], [2.617, 4.15, 18.947], [4.07, 7.155, 15.022], [1.254, 8.156, 22.658], [5.528, 0.968, 18.668], [2.367, 1.326, 19.072], [0.928, 2.968, 18.679], [3.817, 4.57, 15.593], [8.921, 6.545, 13.711], [1.254, 1.156, 22.658], [2.417, 6.222, 17.173], [6.504, 4.655, 22.656], [2.857, 1.136, 16.434], [0.831, 3.266, 16.688], [4.894, 1.943, 13.845], [5.419, 8.956, 17.122], [1.91, 5.71, 14.767], [7.511, 4.371, 13.985], [8.241, 8.114, 12.422], [9.376, 4.55, 12.04], [5.687, 5.442, 14.328], [2.002, 3.071, 14.454], [7.271, 4.48, 18.737], [3.302, 8.867, 18.715], [4.295, 8.399, 13.488]]}, "run_times": ["melt and quench of 2 cells with the learned potential PET-MAD, 64 runs (155 atoms): 2,011 to 4,575 s each on 4 vCPUs (AMD EPYC, Intel Xeon).", "r²SCAN relaxation, 128 runs (155 atoms): 317 to 1,698 s each on 16 vCPUs (AMD EPYC, Intel Xeon).", "HSE06 single point, 4 runs (155 atoms): 602 to 861 s each on 16 vCPUs (AMD EPYC)."]}